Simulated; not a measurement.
{"formula": "TiFeCuGa", "space_group": "F-43m", "property": "optical response and colour of a metal", "method": {"name": "r²SCAN", "program": "dft", "known_error": "In our tests on 21 metals, its reflectance near 633 nm missed the measured one by 4 percentage points in the median, but by 19 to 28 in copper, TiN and AuAl₂, and in an earlier test by 38 in VN."}, "notes": ["The spectrum is that of independent particles, without local fields or spin–orbit coupling. The free electrons' damping isn't calculated, but taken as 0.1 eV. The transitions between bands are smeared by 0.1 eV, and their lifetimes, which would smooth peaks and dips, are left out.", "A reflectance is a flat surface's at normal incidence, and the colour is that of its mirror reflection in daylight. They and ε are means over polarisations. The film is free-standing and has that mean ε, and the sunlight is AM1.5G. The sphere is far smaller than the wavelength, and a value for a range is a mean over photon energy. The dip is the lowest clear local minimum from 390 to 750 nm, and its place is only rough.", "The lowest plasmon is taken as the first energy at which ε₁ rises through zero with an ε₂ under 2, or under 5 if that zero is sharp. The strongest peak of energy loss can lie far higher. Over 8 eV ε₁ often grazes zero, so the plasmon can be many eV wide, and another zero could have counted. Its energy hasn't been tested against measurement.", "The remaining notes are on the crystal's structure and ground state.", "r²SCAN puts the magnetic metals Cr, Fe and Co too low in energy beside many of their compounds, so one that has been made can seem unstable, most of all where that element is among its competing phases.", "r²SCAN can give a metal moments that are too large, or that the real one lacks, and can choose the wrong order."], "caution": "Some of these results are doubtful; see the notes after them.", "structure": {"cell": {"a": 5.944}, "sites": [["Ti", "4a", 0, 0, 0], ["Fe", "4c", 0.25, 0.25, 0.25], ["Cu", "4d", 0.75, 0.75, 0.75], ["Ga", "4b", 0.5, 0.5, 0.5]], "relaxed_in": "r²SCAN", "starting_structure": "a calculated one from the Open Quantum Materials Database"}, "values": {"unscreened_plasma_energy_of_free_electrons_eV": 3.73, "lowest_plasmon_eV": 15.47, "interband_onset_eV": null, "reflectance_percent": {"450 nm": 49, "550 nm": 46, "633 nm": 44, "650 nm": 45}, "permittivity_at_633_nm": {"ε1": 5.6, "ε2": 15}, "dip_in_reflectance": {"wavelength_nm": 620, "reflectance_percent": 44}, "interband_ε2": {"0.5 eV": 54, "0.75 eV": 34, "1 eV": 28, "1.25 eV": 23, "1.5 eV": 19, "2 eV": 15, "3 eV": 17, "5 eV": 9.9}, "colour_CIELAB": {"L*": 73, "a*": 1, "b*": -2, "C*": 3}, "sunlight_absorbed_by_an_opaque_piece_percent": 47, "daylight_through_a_10_nm_film_percent": 27, "width_of_hyperbolic_range_eV": null, "absorption_of_a_small_sphere_in_water_um2_per_um3": {"400 to 700 nm": 12, "700 to 1350 nm": 6.2}, "mean_interband_ε2_from_800_to_2500_nm": 30}, "ground_state": {"method": "r²SCAN", "program": "dft", "energy_above_hull_meV_per_atom": 64, "magnetic_order": "antiferromagnetic"}, "notes_on_the_results": {"notes": ["The free electrons' plasma energy is 3.73 eV (3.9 along c, 3.6 along b and 3.6 along a). The mean ε₁ first rises through zero at 1.32 eV, but with an ε₂ of 22 that is too damped to count as a plasmon. The lowest zero that is sharp, or has little loss, is the plasmon at 15.47 eV.", "The mean ε₂ of the transitions between bands is already over 1 at 0.3 eV, the lowest energy that is looked at, so no onset is given. A clear window, in which it stays under 1 just above the plasmon, is looked for only where the plasmon lies under 5 eV.", "The absorption of a small sphere of it in water has no strong, clear peak between 0.5 and 5 eV, but rises to 53 μm² per μm³ by 5 eV. The sphere's plasmon needs ε₁ near −3.5 and a small ε₂.", "From 0.82 eV to 1.39 eV, ε₁ is negative for one polarisation and positive for another, and that is the widest of several such stretches. But to count as hyperbolic it has to be larger in size than ε₂ in both, and no such range is 0.05 eV wide. Within that stretch it comes nearest at 0.95 eV, where ε is −6.5 + 31i along a and 6.0 + 28i along c.", "r²SCAN puts the filled d bands of Cu too high, so any transitions from them begin too low, in a true metal by some tenths of an eV. These are the figures of the magnetic order that is given, and can change much with that order. The plasma energy and colour can be far off if the moments are false. Its magnetic order, with its orbitals, has less symmetry than the structure, and so adds to any difference between polarisations. Domains, or warmth, would average that part out.", "The order of its spins splits polarisations that the structure makes alike, so its contrast between polarisations and any hyperbolic range may owe something to that order, and aren't given as values.", "The remaining notes are on the crystal's structure and ground state.", "In its magnetic order, a distortion strains the crystal by up to 0.3%, which is averaged out in the structure that is given."]}, "run_times": {"this_property": ["r²SCAN single point with independent-particle optics (8 atoms, 810 k-points, 405-point k-mesh for the optics, 116 bands, k·p interpolation between the k-points, spin-polarised): 3.9 min on 4 vCPUs (Intel Xeon)."]}}